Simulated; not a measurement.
{"property": "capture of carriers at a defect's level", "host": "Hf₀.₅Zr₀.₅O₂ in hafnia's polar orthorhombic form, with Hf and Zr in alternate (001) planes", "formula": "HfZrO4", "space_group": "Pc", "defect": "Mg on a site of Hf next to N on a site of O", "symbol": "Mg_Hf–N_O", "level": "(+2/+1)", "method": "Every value is calculated by DFT, and not measured, in our plane-wave PAW DFT code. Each is under its method's name: the screened hybrid HSE06; DD-r²SCAN, which is r²SCAN with a share of 1/ε∞ = 0.205 of unscreened exact exchange; the middle-range hybrid HISS; or plain r²SCAN, whose gap is too narrow. The cell has 144 sites, on r²SCAN's lattice, with one mean-value k-point and smooth cutoffs centred on 510 eV (HSE06 and HISS) and 540 eV (DD-r²SCAN and r²SCAN). Each charge's start came from a search of many sites, shapes and spins in r²SCAN and HSE06, on an earlier build. HSE06 relaxed those starts. To find two states that a downhill path joins, one charge's structure is then given the other charge and relaxed. Each method relaxed both states at those spins, and followed each along the line through the minima, with closed shells kept unpolarised. Lower electronic states were searched for at both minima's structures, and not at the other points. The points take a looser SCF tolerance than the default, which moved a test's energy by under 0.2 meV. Where the carrier leaves its orbital on the defect, the difference of the two curves is extended as a straight line. Levels have Kumagai and Oba's correction (Phys. Rev. B 89, 195205), and count from that method's own band edges. The ions beyond the cell are added, as a second vibration that a point charge displaces, to the relaxation energies, Huang–Rhys factors, light, barriers and cross-sections. Cross-sections follow Alkauskas, Yan and Van de Walle (Phys. Rev. B 90, 075202), on each method's anharmonic curves. All take HSE06's electron–phonon coupling with the bands within 26 meV of the edge, uncorrected for the cell's charge, and a point charge's Sommerfeld factor at HSE06's harmonic mean mass. That analysis is by our own code. There is no spin–orbit coupling, dispersion term, vibrational entropy or narrowing of the gap by vibrations.", "lab_check": {"result": "This kind missed most of the marks that were set before it was compared with measurements. Only its levels passed. The figures are HSE06's, mostly for Si, Ge and GaN, and no gate oxide or silicon nitride was checked.", "levels": "Passed in HSE06 and DD-r²SCAN, and missed in the other two. 55 of 57 were found, and missed by 0.13 eV on average (10% of the gap), and by up to 0.67. DD-r²SCAN's missed by 0.13, HISS's by 0.18 and r²SCAN's by 0.28. Differences within a host missed by 0.14 eV, which is 90% of their mean size, though those over 0.2 eV had the right sign in 93% of pairs. The only three in oxides (Ga₂O₃ and ZnO) were all about 0.4 eV too shallow (34 to 71% of their depth). HSE06's gaps of GaN and AlN are 8% too narrow, and the other hybrids' 5 to 16% too wide. Oxides' gaps may be further off.", "relaxation_energies": "Missed. 20 were too large by 0.17 eV on average (53% of the measured mean), as an offset and not a factor, and the other hybrids' were larger still. In GaN about 0.07 eV of that comes from how the measured ones are defined. Changes within a host were good to 28%, and those over 0.1 eV had the right sign in 96% of pairs. Ten phonon energies were 37% too low, largely as they leave out the ions beyond the cell.", "light": "Missed. All 16 energies were too low, by 0.45 eV on average (17%; DD-r²SCAN's missed by 12% and HISS's by 11%) and by up to 1.3 in ZnO, though changes over 0.2 eV within a host all had the right sign. Ten widths in GaN were within 11% on average, but their order was unreliable.", "cross_sections": "Missed badly. 30 of 44 got a value. The 16 that release under three times their relaxation energy were off by a median factor of 10, and by up to 10⁵. The other 14 were off by a median factor of about 6,000, and by up to 10¹⁰ or more, nearly all too low, as were all 7 at attractive centres.", "barriers": "Missed. The cross-sections' own had a value for only 11, which missed by 0.02 eV on average, or as much as their size. Of the 16 classical barriers on the curves, 8 were under 0.1 eV, and the rest were 0.12 to 2.3 eV. So a high barrier or a small cross-section here doesn't show that the real capture is slow."}, "known_error": "A random sample, of 69 levels of 25 defects, was repeated in HSE06 in a cell about twice as large, at one k-point. In gaps over 2 eV the levels moved by 0.3% of the gap on average, the relaxation energies by 1.5% of their mean and the barriers by 5% of theirs. In narrower gaps those were 1.3%, 7% and 27%, the last mostly in a few cases. Cross-sections typically moved under twofold, but at worst by over 10⁵ (in Ge). By the later, fuller set of those repeats, about one in nine distances between the minima, and one in seven Huang–Rhys factors, moved by 10% or more. Searching 26 crossings in all coordinates changed their barriers by about 20% of their mean, and lowered 5 by over 0.1 eV. In a small cell, VASP's HSE06 repeated 172 sums of the two relaxation energies to 0.3% of their mean in the wider gaps, and to 0.5% in the narrower. In one more it ended in another electronic state, and was 55% higher. A barrier that rests on an extended curve is rough. Searching 61 defects again, with three times the random moves, found a lower state at 7 of their 183 stable charges (4%).", "definitions": "Q is the mass-weighted distance along the straight line from the higher charge's minimum (x = 0) to the lower's (x = 1). A charge's relaxation energy is its energy at the other's structure above its own minimum. Its phonon energy is from the cell's curvature along Q about that minimum, and its Huang–Rhys factor counts the phonons in its relaxation. A barrier on the curves is the least classical energy at which the two states meet, with the carrier at its band's edge. Tunnelling or a crossing off the line can make a real activation energy far lower, and a repulsive centre's field adds to it. Marcus's is (released − λ)²/4λ, for the mean relaxation energy λ, where the two are within twofold. A capture is inverted if it releases more than the final charge's relaxation energy. Light's energies are vertical ones, between the level and that band's edge. They're given where they lie in the gap and both charges keep the carrier on the defect, and don't show that it glows. A width is at half height, for a Gaussian. It takes one vibration along the line for all those in the cell, and so is narrower than they would give wherever soft and stiff ones both take part. A cross-section is for direct capture by many phonons alone, into one final structure, and is the coefficient over √(3kT/m), with the density-of-states mass. It leaves out capture through excited or hydrogen-like states, other vibrations, Auger capture and light, so a real one can be far larger. The carrier is taken to be in its band, though many oxides trap holes by themselves. A host's atom between the sites, with an empty site beside it, has sometimes just swung aside by about 1 Å, with its bonds whole. A small v is a vacancy.", "notes_with_values_in_HSE06_unless_they_name_another_method": ["In this host HSE06 traps a hole with no defect, about 0.35 eV from its band's edge. So a defect binds one only by as much as its level is deeper than that.", "Some of these results are doubtful; see the notes after them."], "band_gap_eV": {"HSE06": 5.62, "DD-r²SCAN": 6.33, "HISS": 6.49, "r²SCAN": 4.47}, "level_above_valence_band_eV": {"HSE06": 0.7, "DD-r²SCAN": 1.07, "HISS": 1.15, "r²SCAN": 0.02}, "distance_between_the_minima_u½Å": {"HSE06": 4.52, "DD-r²SCAN": 4.46, "HISS": 4.44, "r²SCAN": 4.4}, "longest_move_of_an_atom_Å": {"HSE06": 0.6, "DD-r²SCAN": 0.58, "HISS": 0.54, "r²SCAN": 0.61}, "part_of_each_relaxation_energy_from_ions_beyond_the_cell_eV": 0.29, "states": [{"charge": 2, "net_spin_μB": 1, "structure_in_HSE06": "One N lies 0.56 Å from a 3-fold site of O, with 1 O at 1.24 Å, 1 Hf at 2.30 Å, 1 Mg at 2.38 Å and 1 Zr at 2.72 Å. One Mg lies 0.67 Å from a 7-fold site of Hf, with 5 O at 1.92 to 2.07 Å and 1 N at 2.38 Å. Those two atoms are 2.38 Å apart. Of the host's other atoms, these have drawn together: O–Hf from 3.44 to 2.73 Å. Of the host's other atoms, these have drawn apart: Hf–O from 2.14 to 3.21 Å.", "relaxation_is_a_rough_one_from_an_extended_curve_in": "HSE06 and r²SCAN", "relaxation_energy_eV": {"HSE06": 1.43, "DD-r²SCAN": 1.31, "HISS": 1.47, "r²SCAN": 1.05}, "phonon_energy_meV": {"HSE06": 26, "DD-r²SCAN": 27, "HISS": 28, "r²SCAN": 23}, "Huang_Rhys_factor": {"HSE06": 47.0, "DD-r²SCAN": 41.0, "HISS": 46.0, "r²SCAN": 37.0}}, {"charge": 1, "net_spin_μB": 2, "structure_in_HSE06": "One N lies 0.53 Å from a 3-fold site of O, with 1 O at 1.24 Å, 1 Hf at 2.32 Å, 1 Mg at 2.36 Å and 2 Zr at 2.60 to 2.92 Å. One Mg lies 0.49 Å from a 7-fold site of Hf, with 6 O at 1.92 to 2.34 Å and 1 N at 2.36 Å. Those two atoms are 2.36 Å apart. Of the host's other atoms, these have drawn apart: Hf–O from 2.14 to 3.26 Å.", "relaxation_energy_eV": {"HSE06": 1.76, "DD-r²SCAN": 1.77, "HISS": 1.84, "r²SCAN": 1.53}, "phonon_energy_meV": {"HSE06": 24, "DD-r²SCAN": 25, "HISS": 26, "r²SCAN": 24}, "Huang_Rhys_factor": {"HSE06": 64.0, "DD-r²SCAN": 63.0, "HISS": 63.0, "r²SCAN": 56.0}}], "electron_capture": {"reaction": "Mg_Hf–N_O(+2) + e⁻ → Mg_Hf–N_O(+1)", "centre": "attractive", "energy_released_eV": {"HSE06": 4.91, "DD-r²SCAN": 5.26, "HISS": 5.34, "r²SCAN": 4.44}, "barrier_rests_on_an_extended_curve_in": "HSE06, DD-r²SCAN, HISS and r²SCAN", "Marcus's_barrier_eV": {"HSE06": 1.72, "DD-r²SCAN": 2.26, "HISS": 2.06, "r²SCAN": 1.93}, "emitted_light_eV": {"HSE06": 3.15, "DD-r²SCAN": 3.5, "HISS": 3.51, "r²SCAN": 2.92}, "its_width_at_0_K_eV": {"HSE06": 0.59, "DD-r²SCAN": 0.59, "HISS": 0.59, "r²SCAN": 0.56}, "doubts_on_the_cross_section": "An attractive centre often captures much faster through its hydrogen-like states.", "direct_multiphonon_cross_section_at_300_K_cm²": {"HSE06": "under 1e-24", "DD-r²SCAN": "under 1e-24", "HISS": "under 1e-24", "r²SCAN": "under 1e-24"}, "in_HSE06": {"coupling_eV_per_u½Å": 0.015, "coupling_taken_at": "Mg_Hf–N_O(+2)", "Sommerfeld_factor_at_300_K": 18.0}}, "hole_capture": {"reaction": "Mg_Hf–N_O(+1) + h⁺ → Mg_Hf–N_O(+2)", "centre": "repulsive", "energy_released_eV": {"HSE06": 0.7, "DD-r²SCAN": 1.07, "HISS": 1.15, "r²SCAN": 0.02}, "barrier_rests_on_an_extended_curve_in": "HSE06, DD-r²SCAN, HISS and r²SCAN", "barrier_on_the_curves_eV": {"DD-r²SCAN": 0.03, "HISS": 0.06}, "Marcus's_barrier_eV": {"HSE06": 0.12, "DD-r²SCAN": 0.04, "HISS": 0.04, "r²SCAN": 0.31}, "absorbed_light_that_frees_the_carrier_eV": {"HSE06": 2.47, "DD-r²SCAN": 2.83, "HISS": 2.99, "r²SCAN": 1.55}, "direct_multiphonon_cross_section_at_300_K_cm²": {"HSE06": 1.4e-17, "DD-r²SCAN": 3.1e-16, "HISS": 7.3e-17, "r²SCAN": 9.7e-21}, "its_range_among_the_hybrids_in_decades": 1.3, "in_HSE06": {"coupling_eV_per_u½Å": 0.03, "coupling_taken_at": "Mg_Hf–N_O(+2)", "Sommerfeld_factor_at_300_K": 0.016, "coefficient_at_300_K_cm³_per_s": 1e-10, "cross_section_cm²": {"150 K": 5.8e-19, "450 K": 5.6e-17}, "its_activation_energy_near_300_K_eV": 0.1}}, "agreement_between_methods": {"the_level_lies": {"in the gap's lower half": "HSE06, DD-r²SCAN, HISS and r²SCAN"}, "the_lower_barrier_on_the_curves_is": {"the hole's": "HSE06, DD-r²SCAN, HISS and r²SCAN"}, "the_electron's_capture_is": {"inverted": "HSE06, DD-r²SCAN, HISS and r²SCAN"}, "the_hole's_capture_is": {"not inverted": "HSE06, DD-r²SCAN, HISS and r²SCAN"}, "range_of_λ_among_the_hybrids_as_percent_of_its_mean": 7}, "atoms_in_HSE06": {"orbital_that_takes_the_carrier": "By Löwdin's projections at x = 0.5 and one k-point, which can make like atoms differ, it has 46% on O8 (mostly p) and 33% on O9 (mostly p), and 7% on the half of the atoms that is furthest from the defect.", "bonds_and_near_distances_that_change_most_Å_from_+2_to_+1": ["O8–Mg1 3.061 → 2.337", "O8–Hf2 2.729 → 3.364", "O8–O9 2.20 → 2.75", "O5–Mg1 2.024 → 2.188", "Zr2–O1 2.552 → 2.395", "O10–Zr3 2.126 → 2.280", "Zr2–N1 3.039 → 2.918"], "columns": "atom | place at x = 0, in Å from the defect's middle | move to x = 1, in Å | moments at x = 0 and 1, in μB | Bader charges likewise", "nearest_atoms": ["N1 | 0.69 0.94 -0.25 | 0.02 0.05 -0.18 | 1.09 1.08 | -0.17 -0.16", "Mg1 | -0.69 -0.94 0.25 | 0.06 0.21 0.20 | 0.02 0.03 | 1.75 1.76", "O1 | -0.54 1.05 -0.29 | 0.02 0.06 -0.19 | 0.57 0.55 | -0.69 -0.70", "O2 | -2.00 -1.34 1.59 | -0.02 -0.01 0.03 | 0.00 0.00 | -1.43 -1.43", "O3 | 0.58 -1.66 -1.07 | -0.02 0.07 0.05 | 0.02 0.03 | -1.44 -1.43", "O4 | 0.69 -1.62 1.55 | 0.00 -0.11 0.05 | 0.00 0.00 | -1.43 -1.43", "O5 | -2.20 -1.35 -1.03 | 0.03 0.04 0.04 | 0.00 0.01 | -1.42 -1.40", "O6 | 0.53 3.39 -1.00 | -0.01 0.04 -0.02 | 0.02 0.02 | -1.39 -1.38", "Zr1 | 1.78 -0.38 -2.38 | -0.01 0.00 -0.01 | 0.04 0.05 | 2.72 2.71", "O7 | 2.57 1.40 2.04 | 0.03 0.04 0.01 | 0.01 0.01 | -1.37 -1.37", "Zr2 | -0.81 2.47 -2.40 | 0.00 0.01 -0.02 | 0.03 0.03 | 2.72 2.72", "O8 | -0.04 0.63 2.80 | 0.02 0.06 -0.60 | -0.58 0.01 | -0.97 -1.35", "Zr3 | -0.95 2.50 2.91 | 0.07 -0.14 -0.09 | 0.00 0.01 | 2.74 2.73", "O9 | 1.19 0.75 4.61 | 0.00 -0.02 0.06 | -0.34 0.00 | -1.17 -1.38", "Hf2 | -0.57 -0.28 5.32 | 0.01 0.00 0.06 | 0.00 0.00 | 2.80 2.79", "O10 | -2.17 3.78 4.10 | 0.01 -0.02 -0.01 | 0.00 0.00 | -1.38 -1.39"]}, "curves_in_HSE06": {"columns": "x | Q in u½Å | the cell's energy in eV above its own minimum, of Mg_Hf–N_O(+2) | of Mg_Hf–N_O(+1). Brackets mark a point that the curve leaves out, as one charge's electrons are changing their state there or before it, and a dash one that wasn't obtained.", "points": ["-1.05 | -4.75 | 2.650 | (5.778)", "-0.81 | -3.67 | 1.439 | (4.423)", "-0.56 | -2.53 | 0.629 | (3.470)", "-0.30 | -1.36 | 0.168 | 2.628", "0.00 | 0.00 | 0.000 | 1.478", "0.17 | 0.75 | 0.044 | 1.000", "0.33 | 1.51 | 0.166 | 0.626", "0.50 | 2.26 | 0.345 | 0.347", "0.67 | 3.02 | 0.556 | 0.153", "0.83 | 3.77 | (0.767) | 0.039", "1.00 | 4.52 | (0.897) | 0.000", "1.32 | 5.97 | (1.045) | 0.161", "1.60 | 7.24 | – | 0.663", "1.83 | 8.27 | – | 1.467", "2.03 | 9.20 | – | 2.667"]}, "host_crystal": {"primitive_cell_Å": ["0.0000 5.0511 0.0000", "-0.0077 0.0000 5.0781", "5.2654 0.0000 -0.0080"], "supercell_matrix": [[-2, 1, -1], [1, -2, -1], [-1, -2, 1]], "nearest_image_Å": 12.5, "means_over_directions_in_r²SCAN": {"optical_permittivity": 4.88, "static_permittivity": 23.6, "mean_longitudinal_optical_phonon_meV": 83}, "masses_of_one_band_and_valley_in_HSE06": {"electron": {"density_of_states": 1.8, "harmonic_mean": 1.8}, "hole": {"density_of_states": 2.5, "harmonic_mean": 1.7}}}, "notes_on_the_results": {"notes_with_values_in_HSE06_unless_they_name_another_method": ["This Mg_Hf–N_O(+2) lies 1.79 eV above the lowest that was found at that charge, and so is metastable. The level between the two charges' lowest states is at 2.50 eV from the valence band's edge.", "Mg_Hf–N_O(+2) has opposed moments, and may be a broken-symmetry stand-in for its true spin state.", "Mg_Hf–N_O(+1) is never the lowest charge (a negative U), by at least 0.19 eV: +2 and 0 are equal at 2.31 eV from the valence band's edge.", "In the search for starts Mg_Hf–N_O(+1) had another spin within 0.1 eV, so its spin is undecided.", "In r²SCAN the search's lowest Mg_Hf–N_O(+1) had a net spin of 0 μB, but that method's values here are at HSE06's spin.", "In HSE06, DD-r²SCAN and r²SCAN Mg_Hf–N_O(+1) changes its electronic state on the way to the conduction band, probably as its remaining hole hops to the carrier's atom. Its curve is extended from before that change.", "In HSE06 and r²SCAN an atom moves by over 0.6 Å, so one straight vibration describes the change only roughly.", "In DD-r²SCAN and HISS the carrier changes its orbital on the defect between the minima. The curves keep to one orbital, so barriers beyond that change are less sure.", "With no defect, this host traps two holes in HSE06 as an O–O bond, and this level is little deeper than that, if at all. "]}, "run_times": ["HSE06 relaxation and search for lower electronic states in our DFT code, 4 runs (144 atoms): 29 to 59 s each on one H100.", "HSE06 in our DFT code: both charges' relaxations, the points of both curves, and the searches for lower electronic states (144 atoms): 342 s on one H100.", "HSE06 relaxation of the perfect supercell, and band edges in the primitive cell, in our DFT code (144 atoms): 24 s on one H200.", "HSE06 electron–phonon couplings with the band edges in our DFT code (144 atoms): 186 s on one H100.", "DD-r²SCAN in our DFT code: both charges' relaxations, the points of both curves, and the searches for lower electronic states (144 atoms): 431 s on one H100.", "DD-r²SCAN relaxation of the perfect supercell, and band edges in the primitive cell, in our DFT code (144 atoms): 24 s on one H200.", "HISS in our DFT code: both charges' relaxations, the points of both curves, and the searches for lower electronic states (144 atoms): 349 s on one H100.", "HISS relaxation of the perfect supercell, and band edges in the primitive cell, in our DFT code (144 atoms): 34 s on one H200.", "r²SCAN in our DFT code: both charges' relaxations, the points of both curves, and the searches for lower electronic states (144 atoms): 1,928 s on 32 vCPUs (Intel Xeon 6975P-C).", "r²SCAN relaxation of the perfect supercell, and band edges in the primitive cell, in our DFT code (144 atoms): 17 s on 32 vCPUs (AMD EPYC)."]}